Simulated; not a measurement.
{"material": "LaPt₅ on Si(111)", "family": "metallic compounds on silicon and germanium", "design": {"semiconductor": "Si", "face": "(111)", "contact": "LaPt5"}, "name": "LaPt₅ on Si(111)", "semiconductor": "Si", "semiconductor_face": "(111)", "contact": "LaPt5", "contact_structure": "relaxed from COD 1523073", "contact_space_group": "P6/mmm", "spin": "none, so any magnetic order is left out", "terminating_element": null, "segregated_element": null, "method": "Periodic cells of alternating semiconductor and contact, each with two interfaces and its own orientation of the contact, which takes the strain. The learned potential PET-MAD chose each cell's endings and arrangement. Our DFT code then relaxed all but the semiconductor's middle in r²SCAN (PAW, 480 eV). A barrier joins r²SCAN's Fermi level to the bulk's HSE06 band edges through the electrostatic potential in that middle, with spin–orbit coupling in the valence edge. It and the interface energy are means of the cell's two interfaces. The interface energy is against the bulk semiconductor and the strained contact, whose strain energy is the learned potential's, at the chemical potentials given, which are in the middle of any range that is left free, and against the pure element for any added atoms. That with no reservoir has each cell at the potentials that favour it least, of those that the two crystals allow. A relaxation has settled once its forces are under 0.12 eV/Å and the next step promises under 0.03 eV, or once they are under 0.35 eV/Å and two steps have gained under 0.03 eV.", "check_against_measurements": {"summary": "This method failed its comparison with measurements on such contacts. Against published barriers of 12 compound contacts on Si and Ge, half of them sputtered nitrides and most with one reading, it was 0.30 eV off (root mean square). The difference between two contacts was 0.36 eV off, which is worse than the 0.26 eV of predicting none, and had the right sign in only 7 of 18 pairs that differ by 0.2 eV or more. Three of the nitrides, including the worst miss, had an amorphous layer at the interface, which the calculation lacks, but it fails without them too. SiGe and interface energies are unchecked. So these values are this method's, and aren't known to be a real contact's.", "properties": {}}, "notes": ["every interface is clean and at 0 K; the search lets the outer 3 to 4 Å of each crystal mix, which for a reactive metal can take up most or all of the contact, as that may be only 11 Å thick", "the search is short and can miss the lowest arrangement, and the barriers have no image lowering or band bending", "the k-mesh is shifted to leave out the zone's centre, so states at a band's very edge aren't sampled; a negative barrier means that the Fermi level lies in the band, and its size is rough", "VASP supplied the band edges' small steps from the k-mesh to the true extrema, and the spin–orbit shift"], "caution": "Some of these results are doubtful; see the notes after them.", "electron_barrier_eV": 0.73, "hole_barrier_eV": 0.39, "hse06_band_gap_eV": 1.12, "interface_energy_J_per_m2": -1.2, "interface_energy_with_no_reservoir_J_per_m2": -0.92, "values_are": "means over the cells", "cells_without_a_result": 0, "barrier_standard_error_eV": 0.07, "barrier_standard_error_is": "from the 0.14 eV by which such a contact's cells usually scatter", "chemical_potentials_against_the_elements_eV": {"Si": 0.0, "La": -2.51, "Pt": -0.5}, "cells": [{"contact_face": "(10-11)", "contact_strains_percent": [3.1, -5.1], "area_angstrom2": 102.5, "formula": "La15Pt69Si128", "electron_barrier_eV": 0.87, "hole_barrier_eV": 0.24, "interface_energy_J_per_m2": -1.27, "k_mesh": [4, 2, 1], "largest_force_eV_per_angstrom": 0.086, "relaxation_settled": true, "thickest_mixed_layer_angstrom": 4.9, "contact_atoms": 84, "contact_atoms_over_3.6_angstrom_from_the_semiconductors": 29, "structure_from_the_learned_potential": {"lattice_angstrom": [[0.0, 6.662, 0.0], [-15.386, 0.0, 0.0], [-1.844, 3.474, 39.794]], "species": ["La", "La", "La", "Pt", "Pt", "Pt", "Pt", "Pt", "Pt", "Pt", "Pt", "Si", "Pt", "Pt", "Pt", "Pt", "Pt", "La", "La", "Si", "Pt", "Si", "Pt", "Si", "La", "Si", "Si", "Si", "Si", "Pt", "Si", "Pt", "Pt", "Pt", "Si", "Pt", "Pt", "Pt", "Pt", "Si", "Si", "Si", "Si", "Si", "Si", "Si", "Si", "Si", "Si", "Si", "Si", "Si", "Si", "Si", "Si", "Si", "Si", "Si", "Si", "Si", "Si", "Si", "Si", "Si", "Si", "Si", "Si", "Si", "Si", "Si", "Si", "Si", "Si", "Si", "Si", "Si", "Si", "Si", "Si", "Si", "Si", "Si", "Si", "Si", "Si", "Si", "Si", "Si", "Si", "Si", "Si", "Si", "Si", "Si", "Si", "Si", "Si", "Si", "Si", "Si", "Si", "Si", "Si", "Si", "Si", "Si", "Si", "Si", "Si", "Si", "Si", "Si", "Si", "Si", "Si", "Si", "Si", "Si", "Si", "Si", "Si", "Si", "Si", "Si", "Si", "Si", "Si", "Si", "Si", "Si", "Si", "Si", "Si", "Si", "Si", "Si", "Si", "Si", "Si", "Si", "Si", "Si", "Si", "Si", "Si", "Si", "Si", "Pt", "Pt", "Pt", "Pt", "Pt", "Si", "Si", "Pt", "Pt", "Si", "Si", "Si", "Pt", "La", "Pt", "Si", "La", "Pt", "Pt", "La", "Si", "Pt", "Pt", "Si", "Si", "Pt", "Si", "Pt", "Pt", "Pt", "Pt", "Pt", "Pt", "Pt", "Pt", "La", "La", "La", "Pt", "Pt", "Pt", "Pt", "Pt", "Pt", "Pt", "Pt", "Pt", "La", "La", "La", "Pt", "Pt", "Pt", "Pt", "Pt", "Pt", "Pt", "Pt", "Pt", "Pt", "Pt", "Pt", "Pt", "Pt", "Pt"], "cartesian_positions_angstrom": [[-9.603, 4.224, -16.932], [-14.805, 1.843, -16.945], [-4.671, 6.321, -16.758], [-4.701, 3.225, -16.589], [-7.209, 2.042, -16.595], [-9.752, 0.954, -16.727], [-2.186, 4.268, -16.541], [-14.978, 5.256, -16.617], [-12.275, -0.157, -16.603], [-11.803, 2.426, -15.837], [-1.602, 0.11, -15.545], [-12.978, 4.511, -15.537], [-7.984, 6.383, -15.022], [-2.991, 2.373, -14.552], [-8.844, 2.3, -14.382], [-14.094, -0.081, -14.3], [-4.096, 5.008, -13.976], [-5.896, 2.359, -13.955], [-0.747, 4.196, -13.871], [-8.798, 4.581, -13.681], [-11.124, 4.051, -13.694], [-6.358, 5.678, -13.536], [-13.63, 2.65, -13.867], [-2.681, 0.259, -13.544], [-11.084, 0.521, -13.596], [-13.314, 4.855, -12.95], [-3.222, 3.073, -12.159], [-14.684, 1.161, -12.356], [-8.231, 1.941, -12.023], [-7.534, 4.342, -11.637], [-4.844, 5.056, -11.545], [-6.285, 0.365, -11.498], [-2.345, 5.35, -11.533], [-1.594, 1.365, -11.552], [-11.502, 4.028, -11.339], [-5.224, 2.831, -10.842], [-12.812, 1.916, -11.065], [-13.941, 4.422, -10.667], [-10.146, 1.073, -10.812], [-3.926, 0.685, -10.554], [-0.217, 6.17, -10.537], [-0.98, 3.53, -10.54], [-8.334, 6.329, -10.508], [-12.199, 6.366, -10.476], [-9.446, 3.455, -10.41], [-13.464, 3.37, -8.453], [-5.693, 3.286, -8.474], [-3.854, 0.057, -8.257], [-1.809, 3.373, -8.288], [-0.058, 6.644, -8.228], [-7.715, 6.608, -8.236], [-9.556, 3.337, -8.101], [-11.596, 6.629, -8.22], [-3.816, 4.44, -7.547], [-13.509, 1.156, -7.518], [-5.788, 1.138, -7.475], [-9.632, 1.074, -7.452], [-7.569, 4.395, -7.455], [-11.557, 4.4, -7.45], [-1.934, 1.156, -7.455], [-15.316, 4.442, -7.411], [-5.77, 1.11, -5.104], [-7.693, 4.442, -5.104], [-1.923, 1.11, -5.104], [-3.846, 4.442, -5.104], [-13.462, 1.11, -5.104], [0.0, 4.442, -5.104], [-9.616, 1.11, -5.104], [-11.539, 4.442, -5.104], [-3.846, 2.221, -4.318], [-5.77, 5.552, -4.318], [0.0, 2.221, -4.318], [-1.923, 5.552, -4.318], [-11.539, 2.221, -4.318], [-13.462, 5.552, -4.318], [-7.693, 2.221, -4.318], [-9.616, 5.552, -4.318], [-3.846, 2.221, -1.963], [-5.77, 5.552, -1.963], [0.0, 2.221, -1.963], [-1.923, 5.552, -1.963], [-11.539, 2.221, -1.963], [-13.462, 5.552, -1.963], [-7.693, 2.221, -1.963], [-9.616, 5.552, -1.963], [-1.923, 3.331, -1.178], [-3.846, 0.0, -1.178], [-13.462, 3.331, -1.178], [0.0, 6.662, -1.178], [-9.616, 3.331, -1.178], [-11.539, 6.662, -1.178], [-5.77, 3.331, -1.178], [-7.693, 6.662, -1.178], [-1.923, 3.331, 1.178], [-3.846, 6.662, 1.178], [-13.462, 3.331, 1.178], [0.0, 6.662, 1.178], [-9.616, 3.331, 1.178], [-11.539, 6.662, 1.178], [-5.77, 3.331, 1.178], [-7.693, 6.662, 1.178], [0.0, 4.442, 1.963], [-1.923, 1.11, 1.963], [-11.539, 4.442, 1.963], [-13.462, 1.11, 1.963], [-7.693, 4.442, 1.963], [-9.616, 1.11, 1.963], [-3.846, 4.442, 1.963], [-5.77, 1.11, 1.963], [0.0, 4.442, 4.318], [-1.923, 1.11, 4.318], [-11.539, 4.442, 4.318], [-13.462, 1.11, 4.318], [-7.693, 4.442, 4.318], [-9.616, 1.11, 4.318], [-3.846, 4.442, 4.318], [-5.77, 1.11, 4.318], [-13.462, 5.552, 5.104], [0.0, 2.221, 5.104], [-9.616, 5.552, 5.104], [-11.539, 2.221, 5.104], [-5.77, 5.552, 5.104], [-7.693, 2.221, 5.104], [-1.923, 5.552, 5.104], [-3.846, 2.221, 5.104], [-3.856, 2.235, 7.363], [-1.934, 5.563, 7.455], [-13.515, 5.579, 7.44], [-9.678, 5.526, 7.471], [-15.363, 2.182, 7.473], [-5.812, 5.463, 7.477], [-11.48, 2.32, 7.525], [-7.652, 2.248, 7.573], [-3.909, 0.023, 8.082], [-1.923, 3.308, 8.102], [-7.748, 6.614, 8.209], [-11.601, 0.08, 8.197], [-13.482, 3.376, 8.254], [-0.04, 6.637, 8.434], [-5.642, 3.264, 8.457], [-9.545, 3.387, 8.534], [-4.162, 0.59, 10.318], [-7.81, 5.882, 10.438], [-2.356, 3.138, 10.367], [-12.234, 0.047, 10.471], [-1.507, 0.276, 10.605], [-13.858, 3.766, 10.564], [-4.738, 2.862, 10.756], [-14.623, 6.12, 10.791], [-9.118, 3.874, 10.858], [-0.307, 2.26, 11.319], [-3.024, 5.3, 11.38], [-6.82, 3.754, 11.385], [-10.918, 5.141, 11.55], [-5.767, 5.958, 11.606], [-11.786, 2.895, 11.644], [-0.76, 4.588, 11.976], [-13.552, 1.319, 12.14], [-5.926, 1.549, 12.489], [-11.322, 0.388, 12.95], [-2.806, 1.967, 13.373], [-7.812, 2.795, 13.408], [-10.121, 2.516, 13.389], [-8.284, 6.153, 13.556], [-5.139, 3.9, 13.552], [-15.23, 0.354, 13.543], [-13.218, 4.597, 13.695], [-3.189, 5.298, 13.781], [-5.137, 0.069, 14.245], [-0.888, 4.43, 14.341], [-15.373, 2.309, 14.726], [-6.012, 2.226, 15.194], [-11.686, 2.232, 15.196], [-11.038, 6.555, 15.26], [-2.046, 6.614, 15.388], [-6.974, 4.412, 15.572], [-11.809, 4.664, 16.378], [-9.155, 5.78, 16.451], [-6.719, 0.287, 16.5], [-14.211, 3.408, 16.399], [-1.559, 2.43, 16.446], [-4.085, 1.396, 16.462], [-9.19, 2.625, 16.751], [-4.116, 4.807, 16.86], [-14.341, 0.255, 16.772], [-6.121, 2.568, 17.761], [-0.953, 4.774, 17.528], [-11.234, 0.305, 17.664], [-7.24, 4.908, 18.275], [-2.102, 0.41, 18.154], [-12.272, 2.646, 18.118], [-8.306, 0.556, 18.726], [-3.276, 2.654, 18.742], [-13.446, 4.888, 18.663], [-10.403, 5.074, 19.869], [-5.306, 0.624, 19.996], [-0.227, 2.85, 19.702], [-10.391, 1.775, 19.845], [-5.269, 4.031, 19.922], [-0.17, 6.161, 19.765], [-7.807, 2.867, 19.9], [-2.714, 5.04, 19.814], [-12.95, 0.62, 19.748], [-7.366, 5.211, 21.05], [-2.27, 0.727, 20.956], [-12.564, 2.968, 20.884], [-8.475, 0.84, 21.52], [-3.354, 3.04, 21.494], [-13.592, 5.282, 21.362], [-9.471, 3.18, 22.032], [-4.393, 5.334, 22.24], [-14.674, 1.02, 21.832]]}, "structure_relaxed_in_r2scan": {"lattice_angstrom": [[0.0, 6.662, 0.0], [-15.386, 0.0, 0.0], [-1.852, 3.466, 39.806]], "species": ["La", "La", "La", "Pt", "Pt", "Pt", "Pt", "Pt", "Pt", "Pt", "Pt", "Si", "Pt", "Pt", "Pt", "Pt", "Pt", "La", "La", "Si", "Pt", "Si", "Pt", "Si", "La", "Si", "Si", "Si", "Si", "Pt", "Si", "Pt", "Pt", "Pt", "Si", "Pt", "Pt", "Pt", "Pt", "Si", "Si", "Si", "Si", "Si", "Si", "Si", "Si", "Si", "Si", "Si", "Si", "Si", "Si", "Si", "Si", "Si", "Si", "Si", "Si", "Si", "Si", "Si", "Si", "Si", "Si", "Si", "Si", "Si", "Si", "Si", "Si", "Si", "Si", "Si", "Si", "Si", "Si", "Si", "Si", "Si", "Si", "Si", "Si", "Si", "Si", "Si", "Si", "Si", "Si", "Si", "Si", "Si", "Si", "Si", "Si", "Si", "Si", "Si", "Si", "Si", "Si", "Si", "Si", "Si", "Si", "Si", "Si", "Si", "Si", "Si", "Si", "Si", "Si", "Si", "Si", "Si", "Si", "Si", "Si", "Si", "Si", "Si", "Si", "Si", "Si", "Si", "Si", "Si", "Si", "Si", "Si", "Si", "Si", "Si", "Si", "Si", "Si", "Si", "Si", "Si", "Si", "Si", "Si", "Si", "Si", "Si", "Si", "Pt", "Pt", "Pt", "Pt", "Pt", "Si", "Si", "Pt", "Pt", "Si", "Si", "Si", "Pt", "La", "Pt", "Si", "La", "Pt", "Pt", "La", "Si", "Pt", "Pt", "Si", "Si", "Pt", "Si", "Pt", "Pt", "Pt", "Pt", "Pt", "Pt", "Pt", "Pt", "La", "La", "La", "Pt", "Pt", "Pt", "Pt", "Pt", "Pt", "Pt", "Pt", "Pt", "La", "La", "La", "Pt", "Pt", "Pt", "Pt", "Pt", "Pt", "Pt", "Pt", "Pt", "Pt", "Pt", "Pt", "Pt", "Pt", "Pt"], "cartesian_positions_angstrom": [[-9.618, 4.272, -16.982], [-14.801, 1.917, -16.977], [-4.695, 6.308, -16.837], [-4.631, 3.199, -16.683], [-7.183, 2.061, -16.643], [-9.761, 1.042, -16.752], [-2.105, 4.229, -16.609], [-14.938, 5.29, -16.634], [-12.278, -0.094, -16.61], [-11.859, 2.469, -15.845], [-1.654, 0.069, -15.577], [-12.95, 4.573, -15.533], [-7.99, 6.478, -15.037], [-2.95, 2.454, -14.58], [-8.822, 2.366, -14.454], [-14.115, -0.054, -14.278], [-4.066, 5.187, -13.855], [-5.86, 2.497, -14.043], [-0.727, 4.27, -13.887], [-8.773, 4.648, -13.717], [-11.098, 4.097, -13.735], [-6.364, 5.751, -13.545], [-13.612, 2.696, -13.805], [-2.58, 0.39, -13.52], [-11.021, 0.546, -13.695], [-13.26, 4.912, -12.926], [-3.2, 3.174, -12.225], [-14.647, 1.176, -12.31], [-8.175, 2.03, -12.108], [-7.519, 4.404, -11.699], [-4.838, 5.142, -11.465], [-6.248, 0.497, -11.568], [-2.34, 5.464, -11.533], [-1.548, 1.488, -11.552], [-11.46, 4.075, -11.35], [-5.092, 2.906, -10.81], [-12.717, 1.961, -11.136], [-13.933, 4.426, -10.678], [-10.05, 1.139, -10.92], [-3.943, 0.73, -10.48], [-0.205, 6.186, -10.512], [-0.991, 3.635, -10.524], [-8.234, 6.397, -10.514], [-12.081, 6.424, -10.498], [-9.401, 3.5, -10.434], [-13.474, 3.388, -8.433], [-5.677, 3.266, -8.464], [-3.857, 0.048, -8.215], [-1.823, 3.387, -8.273], [-0.053, 6.659, -8.204], [-7.721, 6.601, -8.201], [-9.558, 3.342, -8.117], [-11.618, 6.621, -8.194], [-3.818, 4.436, -7.532], [-13.514, 1.174, -7.51], [-5.798, 1.132, -7.461], [-9.652, 1.075, -7.462], [-7.56, 4.373, -7.461], [-11.563, 4.4, -7.449], [-1.935, 1.164, -7.458], [-15.322, 4.451, -7.405], [-5.77, 1.11, -5.104], [-7.693, 4.442, -5.104], [-1.923, 1.11, -5.104], [-3.846, 4.442, -5.104], [-13.462, 1.11, -5.104], [0.0, 4.442, -5.104], [-9.616, 1.11, -5.104], [-11.539, 4.442, -5.104], [-3.846, 2.221, -4.318], [-5.77, 5.552, -4.318], [0.0, 2.221, -4.318], [-1.923, 5.552, -4.318], [-11.539, 2.221, -4.318], [-13.462, 5.552, -4.318], [-7.693, 2.221, -4.318], [-9.616, 5.552, -4.318], [-3.846, 2.221, -1.963], [-5.77, 5.552, -1.963], [0.0, 2.221, -1.963], [-1.923, 5.552, -1.963], [-11.539, 2.221, -1.963], [-13.462, 5.552, -1.963], [-7.693, 2.221, -1.963], [-9.616, 5.552, -1.963], [-1.923, 3.331, -1.178], [-3.846, 0.0, -1.178], [-13.462, 3.331, -1.178], [0.0, 6.662, -1.178], [-9.616, 3.331, -1.178], [-11.539, 6.662, -1.178], [-5.77, 3.331, -1.178], [-7.693, 6.662, -1.178], [-1.923, 3.331, 1.178], [-3.846, 6.662, 1.178], [-13.462, 3.331, 1.178], [0.0, 6.662, 1.178], [-9.616, 3.331, 1.178], [-11.539, 6.662, 1.178], [-5.77, 3.331, 1.178], [-7.693, 6.662, 1.178], [0.0, 4.442, 1.963], [-1.923, 1.11, 1.963], [-11.539, 4.442, 1.963], [-13.462, 1.11, 1.963], [-7.693, 4.442, 1.963], [-9.616, 1.11, 1.963], [-3.846, 4.442, 1.963], [-5.77, 1.11, 1.963], [0.0, 4.442, 4.318], [-1.923, 1.11, 4.318], [-11.539, 4.442, 4.318], [-13.462, 1.11, 4.318], [-7.693, 4.442, 4.318], [-9.616, 1.11, 4.318], [-3.846, 4.442, 4.318], [-5.77, 1.11, 4.318], [-13.462, 5.552, 5.104], [0.0, 2.221, 5.104], [-9.616, 5.552, 5.104], [-11.539, 2.221, 5.104], [-5.77, 5.552, 5.104], [-7.693, 2.221, 5.104], [-1.923, 5.552, 5.104], [-3.846, 2.221, 5.104], [-3.856, 2.222, 7.362], [-1.92, 5.544, 7.46], [-13.514, 5.56, 7.436], [-9.677, 5.511, 7.456], [-15.358, 2.147, 7.479], [-5.807, 5.443, 7.485], [-11.475, 2.319, 7.519], [-7.644, 2.249, 7.559], [-3.898, -0.001, 8.058], [-1.914, 3.282, 8.098], [-7.749, 6.621, 8.161], [-11.592, 0.075, 8.161], [-13.481, 3.349, 8.238], [-0.021, 6.601, 8.414], [-5.648, 3.243, 8.447], [-9.536, 3.374, 8.491], [-4.094, 0.596, 10.291], [-7.842, 5.873, 10.376], [-2.389, 3.106, 10.365], [-12.292, -0.003, 10.406], [-1.568, 0.316, 10.678], [-13.849, 3.765, 10.551], [-4.771, 2.859, 10.766], [-14.672, 6.114, 10.822], [-9.106, 3.893, 10.821], [-0.317, 2.297, 11.316], [-3.045, 5.263, 11.402], [-6.823, 3.788, 11.461], [-10.904, 5.175, 11.476], [-5.798, 5.99, 11.528], [-11.767, 2.926, 11.668], [-0.786, 4.591, 12.008], [-13.54, 1.337, 12.047], [-5.976, 1.516, 12.398], [-11.327, 0.386, 12.917], [-2.842, 2.011, 13.396], [-7.798, 2.746, 13.454], [-10.095, 2.43, 13.369], [-8.296, 6.104, 13.548], [-5.155, 3.951, 13.553], [-15.169, 0.415, 13.53], [-13.22, 4.572, 13.67], [-3.204, 5.348, 13.774], [-5.17, 0.13, 14.219], [-0.909, 4.414, 14.368], [-15.362, 2.314, 14.786], [-6.006, 2.263, 15.205], [-11.701, 2.251, 15.182], [-11.051, 6.543, 15.222], [-2.035, 6.633, 15.369], [-6.995, 4.432, 15.589], [-11.823, 4.673, 16.365], [-9.167, 5.804, 16.458], [-6.7, 0.286, 16.481], [-14.203, 3.432, 16.445], [-1.574, 2.427, 16.472], [-4.096, 1.417, 16.453], [-9.174, 2.603, 16.75], [-4.126, 4.78, 16.858], [-14.32, 0.22, 16.785], [-6.152, 2.573, 17.761], [-1.004, 4.803, 17.473], [-11.276, 0.358, 17.613], [-7.253, 4.922, 18.263], [-2.161, 0.405, 18.138], [-12.215, 2.699, 18.126], [-8.262, 0.592, 18.702], [-3.247, 2.688, 18.738], [-13.412, 4.911, 18.674], [-10.355, 5.114, 19.858], [-5.248, 0.619, 19.935], [-0.212, 2.895, 19.686], [-10.382, 1.748, 19.834], [-5.27, 4.003, 19.914], [-0.154, 6.189, 19.721], [-7.833, 2.894, 19.904], [-2.71, 5.066, 19.825], [-12.958, 0.66, 19.728], [-7.349, 5.24, 21.005], [-2.206, 0.774, 20.926], [-12.533, 3.03, 20.861], [-8.46, 0.85, 21.523], [-3.296, 3.057, 21.5], [-13.606, 5.324, 21.365], [-9.524, 3.168, 22.038], [-4.374, 5.318, 22.184], [-14.651, 1.054, 21.83]]}}, {"contact_face": "(10-10)", "contact_strains_percent": [-0.4, -5.5], "area_angstrom2": 89.7, "formula": "La10Pt54Si113", "electron_barrier_eV": 0.67, "hole_barrier_eV": 0.45, "interface_energy_J_per_m2": -1.43, "depth_of_the_deepest_atom_whose_bonding_differs_from_the_bulks_angstrom": 4.0, "k_mesh": [4, 2, 1], "largest_force_eV_per_angstrom": 0.201, "relaxation_settled": true, "thickest_mixed_layer_angstrom": 5.0, "contact_atoms": 64, "contact_atoms_over_3.6_angstrom_from_the_semiconductors": 16, "structure_from_the_learned_potential": {"lattice_angstrom": [[0.0, 6.662, 0.0], [-13.463, -3.331, 0.0], [-4.704, -1.251, 37.523]], "species": ["La", "La", "La", "La", "Pt", "Pt", "Pt", "Pt", "Si", "Si", "Si", "Pt", "Si", "Si", "Pt", "Si", "Pt", "Pt", "Pt", "Pt", "Pt", "Pt", "Si", "Pt", "La", "Si", "Pt", "Si", "Pt", "Si", "Si", "Si", "Pt", "Pt", "Pt", "Si", "Pt", "Si", "Si", "Si", "Si", "Si", "Si", "Si", "Si", "Si", "Si", "Si", "Si", "Si", "Si", "Si", "Si", "Si", "Si", "Si", "Si", "Si", "Si", "Si", "Si", "Si", "Si", "Si", "Si", "Si", "Si", "Si", "Si", "Si", "Si", "Si", "Si", "Si", "Si", "Si", "Si", "Si", "Si", "Si", "Si", "Si", "Si", "Si", "Si", "Si", "Si", "Si", "Si", "Si", "Si", "Si", "Si", "Si", "Si", "Si", "Si", "Si", "Si", "Si", "Si", "Si", "Si", "Si", "Si", "Si", "Si", "Si", "Si", "Si", "Si", "Si", "Si", "Si", "Si", "Si", "Si", "Si", "Si", "Si", "Si", "Si", "Si", "Si", "Si", "Si", "Si", "Si", "Si", "Pt", "La", "Pt", "Pt", "Pt", "Si", "Pt", "Si", "Pt", "Si", "Si", "Pt", "Si", "Pt", "Si", "Si", "Pt", "Si", "Pt", "Pt", "Pt", "Pt", "Pt", "Pt", "Pt", "Pt", "Pt", "Pt", "La", "La", "La", "La", "Pt", "Pt", "Pt", "Pt", "Pt", "Pt", "Pt", "Pt", "Pt", "Pt", "Pt", "Pt", "Pt", "Pt", "Pt", "Pt"], "cartesian_positions_angstrom": [[-9.603, -2.028, -17.986], [-2.692, 2.777, -17.977], [-6.139, 0.253, -17.816], [-13.049, 1.98, -17.748], [-12.937, -1.235, -17.731], [-9.593, 1.326, -17.433], [-2.695, -0.408, -17.499], [-5.833, 3.609, -17.274], [-7.859, 2.591, -16.311], [-4.093, 4.824, -16.095], [-11.88, -1.746, -15.794], [-11.174, 2.636, -15.676], [-1.95, 0.819, -15.544], [-9.236, -0.004, -15.475], [-7.806, -1.877, -15.286], [-5.497, 2.55, -15.196], [-4.314, 0.276, -15.083], [-0.53, 2.608, -15.152], [-1.796, 5.264, -14.814], [-7.091, 0.852, -14.665], [-3.271, 2.895, -14.595], [-11.345, 0.189, -14.323], [-12.987, 2.049, -14.106], [-11.917, -2.439, -13.491], [-9.263, 2.61, -13.469], [-5.552, -0.813, -13.331], [-6.336, 3.608, -13.197], [-0.418, 2.111, -12.842], [-8.149, -0.681, -12.501], [-3.774, 1.971, -12.447], [-1.775, 5.49, -12.421], [-10.484, -0.853, -12.307], [-3.875, 4.361, -11.903], [-13.198, 0.876, -11.89], [-5.935, 1.089, -11.783], [-11.747, 2.787, -11.53], [-1.892, 0.966, -11.39], [-7.798, 4.13, -11.173], [-1.844, 3.396, -10.809], [-4.078, -0.132, -10.804], [-5.684, 3.234, -10.652], [-8.004, 0.714, -10.598], [-11.894, -0.567, -10.442], [-9.508, 2.648, -10.44], [-13.198, -2.583, -10.306], [-3.875, -0.005, -8.383], [-1.897, 3.372, -8.377], [-7.723, 0.028, -8.321], [-5.706, 3.311, -8.27], [-11.517, -0.006, -8.203], [-9.607, 3.286, -8.186], [0.002, 0.046, -8.122], [-7.652, 4.444, -7.519], [-1.969, 1.149, -7.497], [-3.807, 4.461, -7.497], [-5.771, 1.091, -7.486], [-13.458, 1.112, -7.478], [-9.603, 1.084, -7.41], [-11.513, -2.216, -7.406], [-7.693, 4.442, -5.104], [-3.846, 4.442, -5.104], [-5.77, 1.11, -5.104], [0.0, 4.442, -5.104], [-1.923, 1.11, -5.104], [-9.616, 1.11, -5.104], [-11.539, -2.221, -5.104], [-5.77, -1.11, -4.318], [-1.923, 5.552, -4.318], [-3.846, 2.221, -4.318], [-11.539, 2.221, -4.318], [0.0, 2.221, -4.318], [-7.693, 2.221, -4.318], [-9.616, -1.11, -4.318], [-5.77, -1.11, -1.963], [-1.923, 5.552, -1.963], [-3.846, 2.221, -1.963], [-11.539, 2.221, -1.963], [0.0, 2.221, -1.963], [-7.693, 2.221, -1.963], [-9.616, -1.11, -1.963], [-3.846, 0.0, -1.178], [0.0, 6.662, -1.178], [-1.923, 3.331, -1.178], [-9.616, 3.331, -1.178], [-11.539, 0.0, -1.178], [-5.77, 3.331, -1.178], [-7.693, 0.0, -1.178], [-3.846, 0.0, 1.178], [0.0, 6.662, 1.178], [-1.923, 3.331, 1.178], [-9.616, 3.331, 1.178], [-11.539, 0.0, 1.178], [-5.77, 3.331, 1.178], [-7.693, 0.0, 1.178], [-1.923, 1.11, 1.963], [-11.539, -2.221, 1.963], [0.0, 4.442, 1.963], [-7.693, 4.442, 1.963], [-9.616, 1.11, 1.963], [-3.846, 4.442, 1.963], [-5.77, 1.11, 1.963], [-1.923, 1.11, 4.318], [-11.539, -2.221, 4.318], [0.0, 4.442, 4.318], [-7.693, 4.442, 4.318], [-9.616, 1.11, 4.318], [-3.846, 4.442, 4.318], [-5.77, 1.11, 4.318], [0.0, 2.221, 5.104], [-9.616, -1.11, 5.104], [-11.539, 2.221, 5.104], [-5.77, -1.11, 5.104], [-7.693, 2.221, 5.104], [-1.923, 5.552, 5.104], [-3.846, 2.221, 5.104], [-1.919, 5.515, 7.403], [-5.705, -1.22, 7.405], [-0.027, 2.206, 7.421], [-3.879, 2.249, 7.474], [-9.58, -1.12, 7.472], [-11.542, 2.2, 7.496], [-7.712, 2.192, 7.567], [-11.576, -0.058, 8.25], [-3.942, 0.056, 8.299], [-1.925, 3.312, 8.295], [-13.436, -3.299, 8.309], [-7.542, -0.14, 8.305], [-9.693, 3.396, 8.402], [-5.795, 3.304, 8.421], [-2.057, 5.935, 9.753], [-9.463, 0.905, 10.308], [-13.229, -2.724, 10.616], [-4.532, 0.323, 10.613], [-1.564, 3.291, 10.648], [-12.098, -0.659, 10.621], [-10.256, 3.923, 10.66], [-6.604, -0.785, 10.66], [-5.804, 3.447, 10.787], [-3.701, 4.572, 10.842], [-2.084, 1.094, 11.359], [-12.713, 1.418, 11.641], [-8.131, 3.836, 11.607], [-8.104, -0.682, 12.494], [-11.845, -2.968, 12.683], [-5.134, 1.934, 12.679], [-10.843, -0.78, 12.744], [-1.625, 4.427, 12.907], [-10.277, 1.97, 12.877], [-0.241, 2.564, 12.93], [-7.53, 1.994, 12.911], [-3.563, 0.236, 13.112], [-4.043, 4.106, 13.086], [-0.806, -0.059, 13.17], [-9.162, 0.379, 14.771], [-5.731, 2.874, 14.833], [-12.379, -2.169, 14.866], [-2.408, 5.327, 14.995], [-9.139, 3.772, 15.036], [-5.913, -0.522, 14.926], [-12.442, 1.178, 15.114], [-2.414, 2.084, 15.177], [-0.676, 0.02, 16.456], [-10.807, -0.863, 16.495], [-4.152, 4.189, 16.555], [-7.482, 1.603, 16.373], [-1.485, 4.403, 17.449], [-11.637, 3.482, 17.414], [-4.961, 1.817, 17.314], [-8.303, -0.689, 17.373], [-13.298, -1.032, 17.516], [-9.97, 1.415, 17.414], [-3.199, -0.199, 17.429], [-6.671, 3.851, 17.405], [-2.456, 2.187, 18.315], [-12.412, 1.251, 18.589], [-5.759, -0.526, 18.165], [-9.143, 3.697, 18.383]]}, "structure_relaxed_in_r2scan": {"lattice_angstrom": [[0.0, 6.662, 0.0], [-13.463, -3.331, 0.0], [-4.736, -1.294, 37.432]], "species": ["La", "La", "La", "La", "Pt", "Pt", "Pt", "Pt", "Si", "Si", "Si", "Pt", "Si", "Si", "Pt", "Si", "Pt", "Pt", "Pt", "Pt", "Pt", "Pt", "Si", "Pt", "La", "Si", "Pt", "Si", "Pt", "Si", "Si", "Si", "Pt", "Pt", "Pt", "Si", "Pt", "Si", "Si", "Si", "Si", "Si", "Si", "Si", "Si", "Si", "Si", "Si", "Si", "Si", "Si", "Si", "Si", "Si", "Si", "Si", "Si", "Si", "Si", "Si", "Si", "Si", "Si", "Si", "Si", "Si", "Si", "Si", "Si", "Si", "Si", "Si", "Si", "Si", "Si", "Si", "Si", "Si", "Si", "Si", "Si", "Si", "Si", "Si", "Si", "Si", "Si", "Si", "Si", "Si", "Si", "Si", "Si", "Si", "Si", "Si", "Si", "Si", "Si", "Si", "Si", "Si", "Si", "Si", "Si", "Si", "Si", "Si", "Si", "Si", "Si", "Si", "Si", "Si", "Si", "Si", "Si", "Si", "Si", "Si", "Si", "Si", "Si", "Si", "Si", "Si", "Si", "Si", "Si", "Pt", "La", "Pt", "Pt", "Pt", "Si", "Pt", "Si", "Pt", "Si", "Si", "Pt", "Si", "Pt", "Si", "Si", "Pt", "Si", "Pt", "Pt", "Pt", "Pt", "Pt", "Pt", "Pt", "Pt", "Pt", "Pt", "La", "La", "La", "La", "Pt", "Pt", "Pt", "Pt", "Pt", "Pt", "Pt", "Pt", "Pt", "Pt", "Pt", "Pt", "Pt", "Pt", "Pt", "Pt"], "cartesian_positions_angstrom": [[-9.581, -2.058, -17.926], [-2.65, 2.753, -17.975], [-6.07, 0.16, -17.716], [-13.051, 1.98, -17.719], [-12.927, -1.219, -17.651], [-9.52, 1.321, -17.387], [-2.659, -0.403, -17.453], [-5.652, 3.583, -17.173], [-7.727, 2.61, -16.288], [-3.946, 4.791, -15.962], [-11.866, -1.848, -15.762], [-11.202, 2.58, -15.65], [-1.868, 0.83, -15.485], [-9.046, -0.005, -15.478], [-7.663, -1.85, -15.311], [-5.364, 2.553, -15.077], [-4.208, 0.24, -14.984], [-0.395, 2.583, -14.98], [-1.748, 5.27, -14.765], [-6.992, 0.869, -14.638], [-3.129, 2.826, -14.479], [-11.174, 0.097, -14.484], [-12.93, 1.839, -13.989], [-11.987, -2.448, -13.429], [-9.263, 2.634, -13.526], [-5.623, -0.807, -13.324], [-6.369, 3.597, -13.159], [-0.39, 2.199, -12.613], [-8.188, -0.659, -12.482], [-3.77, 1.901, -12.391], [-1.904, 5.481, -12.414], [-10.515, -0.816, -12.363], [-3.956, 4.312, -11.883], [-13.412, 0.993, -11.617], [-5.935, 1.055, -11.729], [-11.737, 2.713, -11.534], [-1.909, 0.924, -11.261], [-7.888, 4.111, -11.21], [-2.029, 3.371, -10.735], [-4.099, -0.167, -10.792], [-5.781, 3.216, -10.62], [-8.024, 0.75, -10.587], [-11.901, -0.504, -10.468], [-9.55, 2.626, -10.437], [-13.132, -2.572, -10.316], [-3.868, -0.005, -8.363], [-1.923, 3.357, -8.326], [-7.74, 0.04, -8.31], [-5.746, 3.323, -8.258], [-11.52, 0.004, -8.215], [-9.632, 3.298, -8.185], [-0.014, 0.047, -8.128], [-7.685, 4.452, -7.509], [-1.973, 1.136, -7.479], [-3.837, 4.459, -7.488], [-5.782, 1.093, -7.49], [-13.465, 1.111, -7.484], [-9.616, 1.095, -7.406], [-11.533, -2.205, -7.411], [-7.693, 4.442, -5.104], [-3.846, 4.442, -5.104], [-5.77, 1.11, -5.104], [0.0, 4.442, -5.104], [-1.923, 1.11, -5.104], [-9.616, 1.11, -5.104], [-11.539, -2.221, -5.104], [-5.77, -1.11, -4.318], [-1.923, 5.552, -4.318], [-3.846, 2.221, -4.318], [-11.539, 2.221, -4.318], [0.0, 2.221, -4.318], [-7.693, 2.221, -4.318], [-9.616, -1.11, -4.318], [-5.77, -1.11, -1.963], [-1.923, 5.552, -1.963], [-3.846, 2.221, -1.963], [-11.539, 2.221, -1.963], [0.0, 2.221, -1.963], [-7.693, 2.221, -1.963], [-9.616, -1.11, -1.963], [-3.846, 0.0, -1.178], [0.0, 6.662, -1.178], [-1.923, 3.331, -1.178], [-9.616, 3.331, -1.178], [-11.539, 0.0, -1.178], [-5.77, 3.331, -1.178], [-7.693, 0.0, -1.178], [-3.846, 0.0, 1.178], [0.0, 6.662, 1.178], [-1.923, 3.331, 1.178], [-9.616, 3.331, 1.178], [-11.539, 0.0, 1.178], [-5.77, 3.331, 1.178], [-7.693, 0.0, 1.178], [-1.923, 1.11, 1.963], [-11.539, -2.221, 1.963], [0.0, 4.442, 1.963], [-7.693, 4.442, 1.963], [-9.616, 1.11, 1.963], [-3.846, 4.442, 1.963], [-5.77, 1.11, 1.963], [-1.923, 1.11, 4.318], [-11.539, -2.221, 4.318], [0.0, 4.442, 4.318], [-7.693, 4.442, 4.318], [-9.616, 1.11, 4.318], [-3.846, 4.442, 4.318], [-5.77, 1.11, 4.318], [0.0, 2.221, 5.104], [-9.616, -1.11, 5.104], [-11.539, 2.221, 5.104], [-5.77, -1.11, 5.104], [-7.693, 2.221, 5.104], [-1.923, 5.552, 5.104], [-3.846, 2.221, 5.104], [-1.918, 5.507, 7.42], [-5.692, -1.228, 7.405], [-0.038, 2.17, 7.416], [-3.882, 2.232, 7.485], [-9.577, -1.125, 7.466], [-11.54, 2.204, 7.496], [-7.701, 2.202, 7.565], [-11.59, -0.066, 8.212], [-3.918, 0.03, 8.275], [-1.928, 3.296, 8.263], [-13.436, -3.326, 8.313], [-7.536, -0.132, 8.267], [-9.677, 3.39, 8.379], [-5.788, 3.3, 8.412], [-2.062, 6.083, 9.814], [-9.485, 0.887, 10.257], [-13.144, -2.714, 10.612], [-4.588, 0.304, 10.593], [-1.555, 3.358, 10.603], [-12.196, -0.571, 10.553], [-10.247, 3.812, 10.653], [-6.638, -0.774, 10.592], [-5.798, 3.512, 10.782], [-3.668, 4.615, 10.811], [-1.969, 1.182, 11.419], [-12.706, 1.425, 11.684], [-8.122, 3.826, 11.526], [-8.126, -0.681, 12.432], [-11.837, -3.056, 12.75], [-5.123, 1.941, 12.626], [-10.896, -0.855, 12.684], [-1.606, 4.442, 12.904], [-10.242, 1.888, 12.895], [-0.296, 2.536, 12.901], [-7.526, 2.011, 12.864], [-3.53, 0.28, 13.064], [-3.995, 4.099, 13.053], [-0.768, -0.075, 13.206], [-9.13, 0.252, 14.772], [-5.678, 2.811, 14.795], [-12.385, -2.133, 14.888], [-2.385, 5.308, 14.982], [-9.155, 3.707, 15.066], [-5.868, -0.574, 14.866], [-12.451, 1.132, 15.106], [-2.406, 2.057, 15.189], [-0.664, 0.006, 16.462], [-10.79, -0.896, 16.531], [-4.127, 4.148, 16.505], [-7.441, 1.539, 16.294], [-1.426, 4.344, 17.385], [-11.619, 3.418, 17.361], [-4.944, 1.766, 17.297], [-8.259, -0.736, 17.312], [-13.262, -1.084, 17.591], [-9.924, 1.384, 17.37], [-3.173, -0.252, 17.438], [-6.653, 3.803, 17.32], [-2.46, 2.164, 18.318], [-12.323, 1.217, 18.638], [-5.732, -0.584, 18.133], [-9.119, 3.669, 18.332]]}}, {"contact_face": "(10-10)", "contact_strains_percent": [0.3, -6.2], "area_angstrom2": 89.7, "formula": "La13Pt73Si114", "electron_barrier_eV": 0.65, "hole_barrier_eV": 0.47, "interface_energy_J_per_m2": -1.17, "rough_electron_barriers_at_the_semiconductors_upper_and_lower_faces_from_the_field_in_its_middle_eV": [0.59, 0.71], "depth_of_the_deepest_atom_whose_bonding_differs_from_the_bulks_angstrom": 3.8, "k_mesh": [4, 4, 1], "largest_force_eV_per_angstrom": 0.092, "relaxation_settled": true, "thickest_mixed_layer_angstrom": 4.4, "contact_atoms": 86, "contact_atoms_over_3.6_angstrom_from_the_semiconductors": 42, "structure_from_the_learned_potential": {"lattice_angstrom": [[-1.923, 9.993, 0.0], [-7.693, -6.662, 0.0], [1.005, 4.443, 42.037]], "species": ["La", "La", "La", "La", "Pt", "Pt", "Pt", "Pt", "Pt", "Pt", "Si", "Pt", "Si", "Si", "Pt", "Si", "Pt", "Pt", "Pt", "Pt", "Si", "Si", "Si", "Si", "Si", "Pt", "Pt", "Pt", "Pt", "Si", "Si", "Pt", "Si", "Si", "Pt", "Pt", "Pt", "Si", "Pt", "Si", "Si", "Si", "Si", "Si", "Si", "Si", "Si", "Si", "Si", "Si", "Si", "Si", "Si", "Si", "Si", "Si", "Si", "Si", "Si", "Si", "Si", "Si", "Si", "Si", "Si", "Si", "Si", "Si", "Si", "Si", "Si", "Si", "Si", "Si", "Si", "Si", "Si", "Si", "Si", "Si", "Si", "Si", "Si", "Si", "Si", "Si", "Si", "Si", "Si", "Si", "Si", "Si", "Si", "Si", "Si", "Si", "Si", "Si", "Si", "Si", "Si", "Si", "Si", "Si", "Si", "Si", "Si", "Si", "Si", "Si", "Si", "Si", "Si", "Si", "Si", "Si", "Si", "Si", "Si", "Si", "Si", "Si", "Si", "Si", "Si", "Si", "Si", "Si", "Si", "Si", "Si", "Pt", "La", "Pt", "Pt", "Pt", "Pt", "Si", "Si", "Pt", "Si", "Pt", "Pt", "Pt", "Si", "Si", "Si", "Si", "Pt", "Si", "Pt", "Pt", "Pt", "Pt", "Pt", "La", "Pt", "La", "La", "La", "Pt", "Pt", "Pt", "Pt", "Pt", "Pt", "Pt", "Pt", "Pt", "Pt", "Pt", "Pt", "Pt", "Pt", "Pt", "Pt", "La", "La", "La", "La", "Pt", "Pt", "Pt", "Pt", "Pt", "Pt", "Pt", "Pt", "Pt", "Pt", "Pt", "Pt", "Pt", "Pt", "Pt", "Pt", "Pt", "Pt", "Pt", "Pt"], "cartesian_positions_angstrom": [[-4.257, 4.638, -18.018], [-7.62, -1.224, -17.95], [-8.584, 3.899, -17.894], [-3.327, -0.345, -17.894], [-5.916, 1.825, -17.898], [-2.544, 7.552, -17.831], [-4.951, -3.236, -17.855], [-1.652, 2.412, -17.817], [-8.019, 1.31, -16.128], [-4.694, 7.222, -16.032], [-6.1, 2.912, -15.88], [-3.81, 2.17, -15.806], [-1.79, 3.484, -15.779], [-2.646, 8.548, -15.674], [-2.382, 5.743, -15.643], [-5.054, -2.487, -15.656], [-7.184, -3.49, -15.124], [-1.063, 0.904, -15.336], [-6.448, 5.182, -15.02], [-6.451, -0.829, -14.826], [-4.116, 4.536, -14.498], [-5.353, 1.11, -14.167], [-6.807, -5.501, -13.966], [-8.494, -1.643, -13.902], [-2.979, 0.9, -13.819], [-7.12, 2.718, -13.743], [-2.154, -1.233, -13.715], [-1.468, 7.432, -13.689], [-1.817, 2.881, -13.158], [-6.04, 5.592, -12.666], [-5.91, -1.122, -12.475], [-3.933, 4.62, -12.041], [-2.014, 6.247, -11.77], [-8.288, 1.876, -11.747], [-3.998, -2.246, -11.713], [-7.836, 4.306, -11.637], [-5.745, 1.209, -11.656], [-3.523, 2.227, -11.562], [-7.918, -2.099, -11.505], [-1.894, -0.996, -11.431], [-5.972, -3.413, -10.766], [-5.705, 3.522, -10.724], [-3.991, 6.651, -10.577], [-1.382, 2.644, -10.562], [-3.964, -0.003, -10.558], [-0.278, 0.478, -10.482], [-7.539, 0.006, -10.475], [-5.779, -3.334, -8.351], [-5.748, 3.385, -8.322], [-1.871, 3.284, -8.291], [-3.851, 6.642, -8.236], [-3.876, 0.008, -8.216], [-0.013, 0.021, -8.2], [-7.668, 0.005, -8.161], [-3.806, 4.416, -7.488], [-7.678, 4.464, -7.477], [-3.867, -2.236, -7.476], [-1.93, 7.779, -7.474], [-7.673, -2.246, -7.462], [-5.763, 1.172, -7.452], [-1.937, 1.103, -7.42], [-7.693, -2.221, -5.104], [-1.923, 7.773, -5.104], [-5.77, 1.11, -5.104], [-7.693, 4.442, -5.104], [-1.923, 1.11, -5.104], [-3.846, 4.442, -5.104], [-3.846, -2.221, -5.104], [-5.77, -1.11, -4.318], [-7.693, 2.221, -4.318], [-3.846, 2.221, -4.318], [-5.77, 5.552, -4.318], [-7.693, -4.442, -4.318], [-1.923, 5.552, -4.318], [-1.923, -1.11, -4.318], [-5.77, -1.11, -1.963], [-7.693, 2.221, -1.963], [-3.846, 2.221, -1.963], [-5.77, 5.552, -1.963], [-7.693, -4.442, -1.963], [-1.923, 5.552, -1.963], [-1.923, -1.11, -1.963], [-3.846, 0.0, -1.178], [-5.77, 3.331, -1.178], [-1.923, 3.331, -1.178], [-3.846, 6.662, -1.178], [-5.77, -3.331, -1.178], [-7.693, 0.0, -1.178], [-1.923, 9.993, -1.178], [-3.846, 0.0, 1.178], [-5.77, 3.331, 1.178], [-1.923, 3.331, 1.178], [-3.846, 6.662, 1.178], [-5.77, -3.331, 1.178], [-7.693, 0.0, 1.178], [-1.923, 9.993, 1.178], [-1.923, 1.11, 1.963], [-3.846, 4.442, 1.963], [-7.693, -2.221, 1.963], [-1.923, 7.773, 1.963], [-3.846, -2.221, 1.963], [-5.77, 1.11, 1.963], [-7.693, 4.442, 1.963], [-1.923, 1.11, 4.318], [-3.846, 4.442, 4.318], [-7.693, -2.221, 4.318], [-1.923, 7.773, 4.318], [-3.846, -2.221, 4.318], [-5.77, 1.11, 4.318], [-7.693, 4.442, 4.318], [-7.693, -4.442, 5.104], [-1.923, 5.552, 5.104], [-5.77, -1.11, 5.104], [-7.693, 2.221, 5.104], [-1.923, -1.11, 5.104], [-3.846, 2.221, 5.104], [-5.77, 5.552, 5.104], [-5.886, -1.128, 7.404], [-2.004, 5.659, 7.432], [-7.647, 2.125, 7.446], [-3.895, 2.249, 7.481], [-1.941, -1.115, 7.484], [-5.682, 5.518, 7.468], [-7.754, -4.435, 7.582], [-3.973, -0.048, 8.132], [-5.628, -3.312, 8.217], [-2.017, 3.501, 8.276], [-5.824, 3.322, 8.326], [-9.5, 3.186, 8.353], [-7.754, -0.077, 8.353], [-3.874, 6.731, 8.47], [-6.634, -4.862, 9.774], [-2.007, 1.102, 10.046], [-3.778, -3.167, 10.188], [-4.795, -0.419, 10.356], [-7.786, -0.801, 10.594], [-6.176, 3.812, 10.615], [-2.046, 4.387, 10.652], [-6.094, -2.566, 10.717], [-9.068, 2.543, 10.764], [-5.365, 1.733, 10.972], [-2.962, 6.708, 10.976], [-3.678, 3.066, 12.01], [-7.986, -3.227, 11.992], [-4.651, 5.179, 11.992], [-7.163, -5.616, 12.165], [-8.706, 0.748, 12.245], [-2.965, -2.367, 12.297], [-5.196, -4.209, 12.413], [-3.711, -0.09, 12.484], [-6.262, 0.426, 12.672], [-1.806, 1.334, 12.902], [-4.92, 6.178, 14.205], [-7.196, -4.792, 14.366], [-4.09, 1.133, 14.425], [-6.493, 3.172, 14.397], [-8.273, 0.424, 14.47], [-2.141, 4.155, 14.49], [-3.085, 8.955, 14.582], [-5.69, -1.866, 14.596], [-1.792, 1.563, 15.919], [-2.752, 6.519, 16.004], [-6.127, 0.726, 16.116], [-5.126, -4.355, 16.015], [-8.029, -1.008, 16.825], [-7.088, -6.014, 16.807], [-4.643, 4.811, 16.693], [-3.692, -0.167, 16.803], [-7.54, -3.505, 16.854], [-8.53, 1.478, 17.006], [-4.158, 2.332, 16.92], [-3.232, -2.676, 16.838], [-2.264, 4.035, 17.685], [-1.321, -0.948, 17.718], [-6.586, 3.221, 17.653], [-5.637, -1.798, 17.703], [-2.751, 6.532, 19.279], [-1.798, 1.565, 19.28], [-5.137, -4.288, 19.288], [-6.091, 0.733, 19.312], [-7.795, -2.264, 19.299], [-8.743, 2.805, 19.316], [-4.445, 3.672, 19.291], [-3.488, -1.346, 19.262], [-2.28, 4.06, 20.919], [-1.304, -0.919, 20.868], [-6.604, 3.236, 20.912], [-5.636, -1.774, 20.902], [-8.546, 1.659, 21.885], [-7.575, -3.325, 21.863], [-3.212, -2.685, 21.56], [-4.195, 2.32, 21.658], [-8.051, -0.832, 21.599], [-7.09, -5.825, 21.638], [-4.679, 4.81, 21.855], [-3.697, -0.178, 21.803], [-2.759, 6.55, 22.511], [-1.782, 1.598, 22.574], [-5.157, -4.222, 22.615], [-6.13, 0.73, 22.623]]}, "structure_relaxed_in_r2scan": {"lattice_angstrom": [[-1.923, 9.993, 0.0], [-7.693, -6.662, 0.0], [0.976, 4.462, 42.082]], "species": ["La", "La", "La", "La", "Pt", "Pt", "Pt", "Pt", "Pt", "Pt", "Si", "Pt", "Si", "Si", "Pt", "Si", "Pt", "Pt", "Pt", "Pt", "Si", "Si", "Si", "Si", "Si", "Pt", "Pt", "Pt", "Pt", "Si", "Si", "Pt", "Si", "Si", "Pt", "Pt", "Pt", "Si", "Pt", "Si", "Si", "Si", "Si", "Si", "Si", "Si", "Si", "Si", "Si", "Si", "Si", "Si", "Si", "Si", "Si", "Si", "Si", "Si", "Si", "Si", "Si", "Si", "Si", "Si", "Si", "Si", "Si", "Si", "Si", "Si", "Si", "Si", "Si", "Si", "Si", "Si", "Si", "Si", "Si", "Si", "Si", "Si", "Si", "Si", "Si", "Si", "Si", "Si", "Si", "Si", "Si", "Si", "Si", "Si", "Si", "Si", "Si", "Si", "Si", "Si", "Si", "Si", "Si", "Si", "Si", "Si", "Si", "Si", "Si", "Si", "Si", "Si", "Si", "Si", "Si", "Si", "Si", "Si", "Si", "Si", "Si", "Si", "Si", "Si", "Si", "Si", "Si", "Si", "Si", "Si", "Si", "Pt", "La", "Pt", "Pt", "Pt", "Pt", "Si", "Si", "Pt", "Si", "Pt", "Pt", "Pt", "Si", "Si", "Si", "Si", "Pt", "Si", "Pt", "Pt", "Pt", "Pt", "Pt", "La", "Pt", "La", "La", "La", "Pt", "Pt", "Pt", "Pt", "Pt", "Pt", "Pt", "Pt", "Pt", "Pt", "Pt", "Pt", "Pt", "Pt", "Pt", "Pt", "La", "La", "La", "La", "Pt", "Pt", "Pt", "Pt", "Pt", "Pt", "Pt", "Pt", "Pt", "Pt", "Pt", "Pt", "Pt", "Pt", "Pt", "Pt", "Pt", "Pt", "Pt", "Pt"], "cartesian_positions_angstrom": [[-4.215, 4.634, -18.041], [-7.626, -1.26, -17.948], [-8.585, 3.868, -17.897], [-3.295, -0.369, -17.891], [-5.919, 1.824, -17.908], [-2.542, 7.56, -17.862], [-4.885, -3.241, -17.938], [-1.637, 2.428, -17.84], [-8.033, 1.285, -16.089], [-4.713, 7.189, -16.026], [-6.099, 2.907, -15.9], [-3.816, 2.163, -15.843], [-1.768, 3.471, -15.793], [-2.666, 8.534, -15.7], [-2.373, 5.752, -15.661], [-5.12, -2.56, -15.765], [-7.211, -3.482, -15.014], [-1.061, 0.899, -15.359], [-6.414, 5.158, -15.028], [-6.38, -0.854, -14.836], [-4.081, 4.58, -14.507], [-5.335, 1.086, -14.168], [-6.79, -5.547, -13.984], [-8.451, -1.576, -13.912], [-2.974, 0.94, -13.833], [-7.095, 2.703, -13.747], [-2.171, -1.187, -13.738], [-1.508, 7.436, -13.68], [-1.929, 2.989, -13.186], [-6.066, 5.601, -12.668], [-5.91, -1.119, -12.468], [-3.973, 4.641, -12.003], [-1.993, 6.303, -11.714], [-8.239, 1.867, -11.757], [-3.998, -2.248, -11.718], [-7.836, 4.301, -11.656], [-5.734, 1.206, -11.674], [-3.555, 2.261, -11.524], [-7.912, -2.134, -11.509], [-1.893, -0.994, -11.452], [-5.956, -3.421, -10.758], [-5.749, 3.494, -10.684], [-3.994, 6.671, -10.562], [-1.425, 2.656, -10.528], [-3.962, -0.011, -10.541], [-0.291, 0.507, -10.5], [-7.544, -0.008, -10.471], [-5.781, -3.345, -8.345], [-5.762, 3.373, -8.304], [-1.891, 3.294, -8.267], [-3.861, 6.641, -8.229], [-3.867, 0.0, -8.205], [-0.027, 0.011, -8.221], [-7.665, -0.006, -8.152], [-3.823, 4.417, -7.48], [-7.693, 4.455, -7.477], [-3.874, -2.245, -7.472], [-1.933, 7.772, -7.478], [-7.67, -2.253, -7.457], [-5.758, 1.157, -7.45], [-1.936, 1.101, -7.418], [-7.693, -2.221, -5.104], [-1.923, 7.773, -5.104], [-5.77, 1.11, -5.104], [-7.693, 4.442, -5.104], [-1.923, 1.11, -5.104], [-3.846, 4.442, -5.104], [-3.846, -2.221, -5.104], [-5.77, -1.11, -4.318], [-7.693, 2.221, -4.318], [-3.846, 2.221, -4.318], [-5.77, 5.552, -4.318], [-7.693, -4.442, -4.318], [-1.923, 5.552, -4.318], [-1.923, -1.11, -4.318], [-5.77, -1.11, -1.963], [-7.693, 2.221, -1.963], [-3.846, 2.221, -1.963], [-5.77, 5.552, -1.963], [-7.693, -4.442, -1.963], [-1.923, 5.552, -1.963], [-1.923, -1.11, -1.963], [-3.846, 0.0, -1.178], [-5.77, 3.331, -1.178], [-1.923, 3.331, -1.178], [-3.846, 6.662, -1.178], [-5.77, -3.331, -1.178], [-7.693, 0.0, -1.178], [-1.923, 9.993, -1.178], [-3.846, 0.0, 1.178], [-5.77, 3.331, 1.178], [-1.923, 3.331, 1.178], [-3.846, 6.662, 1.178], [-5.77, -3.331, 1.178], [-7.693, 0.0, 1.178], [-1.923, 9.993, 1.178], [-1.923, 1.11, 1.963], [-3.846, 4.442, 1.963], [-7.693, -2.221, 1.963], [-1.923, 7.773, 1.963], [-3.846, -2.221, 1.963], [-5.77, 1.11, 1.963], [-7.693, 4.442, 1.963], [-1.923, 1.11, 4.318], [-3.846, 4.442, 4.318], [-7.693, -2.221, 4.318], [-1.923, 7.773, 4.318], [-3.846, -2.221, 4.318], [-5.77, 1.11, 4.318], [-7.693, 4.442, 4.318], [-7.693, -4.442, 5.104], [-1.923, 5.552, 5.104], [-5.77, -1.11, 5.104], [-7.693, 2.221, 5.104], [-1.923, -1.11, 5.104], [-3.846, 2.221, 5.104], [-5.77, 5.552, 5.104], [-5.888, -1.144, 7.379], [-2.01, 5.679, 7.444], [-7.648, 2.115, 7.442], [-3.908, 2.245, 7.486], [-1.938, -1.114, 7.5], [-5.663, 5.545, 7.46], [-7.763, -4.435, 7.568], [-3.993, -0.06, 8.153], [-5.644, -3.314, 8.197], [-2.019, 3.512, 8.27], [-5.838, 3.34, 8.286], [-9.491, 3.196, 8.345], [-7.736, -0.081, 8.343], [-3.87, 6.751, 8.499], [-6.624, -4.841, 9.769], [-2.005, 1.111, 10.03], [-3.737, -3.154, 10.246], [-4.785, -0.386, 10.399], [-7.776, -0.81, 10.583], [-6.219, 3.816, 10.562], [-2.036, 4.372, 10.68], [-6.047, -2.513, 10.706], [-9.127, 2.566, 10.777], [-5.435, 1.752, 10.956], [-2.923, 6.656, 11.002], [-3.735, 3.084, 11.968], [-7.931, -3.222, 11.98], [-4.734, 5.178, 11.996], [-7.17, -5.612, 12.179], [-8.683, 0.755, 12.225], [-2.879, -2.347, 12.309], [-5.224, -4.216, 12.387], [-3.683, -0.081, 12.497], [-6.257, 0.45, 12.699], [-1.817, 1.384, 12.857], [-4.948, 6.173, 14.206], [-7.214, -4.761, 14.374], [-4.048, 1.06, 14.463], [-6.513, 3.178, 14.425], [-8.284, 0.413, 14.454], [-2.152, 4.158, 14.464], [-3.069, 8.977, 14.546], [-5.658, -1.898, 14.608], [-1.788, 1.569, 15.945], [-2.755, 6.53, 15.987], [-6.129, 0.712, 16.128], [-5.13, -4.355, 16.074], [-8.021, -1.044, 16.767], [-7.076, -6.06, 16.747], [-4.636, 4.825, 16.696], [-3.684, -0.148, 16.86], [-7.538, -3.543, 16.896], [-8.524, 1.437, 17.028], [-4.167, 2.349, 16.891], [-3.225, -2.658, 16.833], [-2.263, 4.038, 17.661], [-1.312, -0.952, 17.707], [-6.588, 3.214, 17.654], [-5.64, -1.794, 17.704], [-2.743, 6.532, 19.308], [-1.787, 1.563, 19.29], [-5.154, -4.289, 19.315], [-6.09, 0.742, 19.33], [-7.806, -2.24, 19.306], [-8.744, 2.803, 19.328], [-4.438, 3.691, 19.285], [-3.474, -1.342, 19.284], [-2.277, 4.064, 20.939], [-1.297, -0.931, 20.919], [-6.601, 3.246, 20.936], [-5.635, -1.779, 20.91], [-8.54, 1.658, 21.91], [-7.568, -3.322, 21.865], [-3.222, -2.698, 21.588], [-4.195, 2.308, 21.622], [-8.039, -0.837, 21.642], [-7.078, -5.83, 21.662], [-4.675, 4.792, 21.914], [-3.697, -0.189, 21.827], [-2.764, 6.544, 22.529], [-1.774, 1.606, 22.532], [-5.167, -4.225, 22.632], [-6.125, 0.732, 22.644]]}}, {"contact_face": "(10-10)", "contact_strains_percent": [-0.6, -2.7], "area_angstrom2": 115.3, "formula": "La12Pt70Si128", "electron_barrier_eV": 0.71, "hole_barrier_eV": 0.41, "interface_energy_J_per_m2": -0.92, "rough_electron_barriers_at_the_semiconductors_upper_and_lower_faces_from_the_field_in_its_middle_eV": [0.94, 0.49], "depth_of_the_deepest_atom_whose_bonding_differs_from_the_bulks_angstrom": 3.9, "k_mesh": [4, 2, 1], "largest_force_eV_per_angstrom": 0.096, "relaxation_settled": true, "thickest_mixed_layer_angstrom": 3.8, "contact_atoms": 82, "contact_atoms_over_3.6_angstrom_from_the_semiconductors": 17, "structure_from_the_learned_potential": {"lattice_angstrom": [[-1.923, 9.993, 0.0], [-11.539, 0.0, 0.0], [-5.933, 4.141, 34.735]], "species": ["La", "La", "La", "La", "La", "Pt", "Pt", "Pt", "Pt", "Pt", "Si", "Si", "Pt", "Pt", "Pt", "Pt", "Pt", "Si", "Pt", "Pt", "Si", "Pt", "Pt", "Si", "Pt", "Pt", "Si", "Si", "Si", "Si", "Si", "Pt", "Pt", "Pt", "Pt", "La", "Pt", "Pt", "Pt", "Pt", "Pt", "Si", "Si", "Si", "Si", "Si", "Si", "Si", "Si", "Si", "Si", "Si", "Si", "Si", "Si", "Si", "Si", "Si", "Si", "Si", "Si", "Si", "Si", "Si", "Si", "Si", "Si", "Si", "Si", "Si", "Si", "Si", "Si", "Si", "Si", "Si", "Si", "Si", "Si", "Si", "Si", "Si", "Si", "Si", "Si", "Si", "Si", "Si", "Si", "Si", "Si", "Si", "Si", "Si", "Si", "Si", "Si", "Si", "Si", "Si", "Si", "Si", "Si", "Si", "Si", "Si", "Si", "Si", "Si", "Si", "Si", "Si", "Si", "Si", "Si", "Si", "Si", "Si", "Si", "Si", "Si", "Si", "Si", "Si", "Si", "Si", "Si", "Si", "Si", "Si", "Si", "Si", "Si", "Si", "Si", "Si", "Si", "Si", "Si", "Si", "Si", "Si", "Si", "Si", "Si", "Si", "Si", "Si", "Si", "Pt", "Pt", "La", "Pt", "Pt", "Pt", "Pt", "Si", "Pt", "Pt", "Pt", "Si", "Pt", "Si", "Si", "Pt", "Si", "Si", "Si", "Si", "Pt", "Pt", "Pt", "Si", "Pt", "Pt", "Pt", "Pt", "Pt", "Si", "Pt", "Pt", "Pt", "Pt", "Pt", "Pt", "La", "La", "La", "La", "La", "Pt", "Pt", "Pt", "Pt", "Pt", "Pt", "Pt", "Pt", "Pt", "Pt", "Pt", "Pt", "Pt", "Pt", "Pt", "Pt", "Pt", "Pt", "Pt", "Pt"], "cartesian_positions_angstrom": [[-2.602, 5.452, -15.368], [-9.091, 3.132, -15.353], [-12.445, 9.152, -15.242], [-4.173, 1.336, -15.044], [-7.538, 7.2, -15.142], [-5.873, 4.233, -14.961], [-4.402, 8.255, -14.851], [-7.341, 0.024, -14.856], [-0.987, 2.21, -14.64], [-10.78, 6.057, -14.673], [-1.672, 0.093, -13.565], [-11.812, 4.16, -13.523], [-6.879, 2.204, -13.248], [-4.802, 6.153, -13.12], [-10.098, 8.052, -12.982], [-2.723, 4.228, -12.766], [-7.526, 4.958, -12.85], [-5.147, 3.772, -12.721], [-6.11, 9.204, -12.649], [-2.596, 8.156, -12.623], [-8.434, 9.863, -12.66], [-11.087, 0.768, -12.586], [-9.758, 3.246, -12.553], [-9.788, 5.689, -12.312], [-2.758, 1.592, -12.215], [-12.185, 6.116, -12.073], [-6.564, 7.043, -11.878], [-11.92, 8.749, -11.693], [-3.041, 6.155, -11.336], [-11.104, 2.383, -10.743], [-4.278, 0.691, -10.71], [-9.558, 9.355, -10.602], [-8.298, 6.341, -10.518], [-1.553, 3.459, -10.511], [-4.598, 3.045, -10.494], [-7.665, 2.503, -10.434], [-5.079, 5.835, -10.264], [-10.544, 4.715, -10.036], [-10.14, 0.411, -9.96], [-1.681, 7.668, -9.912], [-6.623, 8.473, -9.866], [-11.442, 6.595, -8.551], [-3.861, 6.626, -8.357], [-7.764, 6.765, -8.254], [-9.582, 9.978, -8.316], [-5.579, 3.392, -8.31], [-1.833, 3.283, -8.259], [-3.907, 0.081, -8.206], [-9.568, 3.548, -8.14], [-1.948, 9.925, -8.191], [-9.564, 1.212, -7.552], [-5.738, 7.81, -7.497], [-7.541, 4.533, -7.48], [-11.564, 4.509, -7.436], [-9.701, 7.797, -7.452], [-1.9, 7.704, -7.485], [-1.92, 1.089, -7.485], [-3.71, 4.454, -7.433], [-5.806, 1.186, -7.434], [-7.693, 4.442, -5.104], [-9.616, 7.773, -5.104], [-9.616, 1.11, -5.104], [-3.846, 4.442, -5.104], [-5.77, 7.773, -5.104], [-5.77, 1.11, -5.104], [-11.539, 4.442, -5.104], [-1.923, 7.773, -5.104], [-1.923, 1.11, -5.104], [-5.77, 5.552, -4.318], [-7.693, 8.883, -4.318], [-7.693, 2.221, -4.318], [-1.923, 5.552, -4.318], [-3.846, 8.883, -4.318], [-3.846, 2.221, -4.318], [-9.616, 5.552, -4.318], [-11.539, 8.883, -4.318], [-11.539, 2.221, -4.318], [-5.77, 5.552, -1.963], [-7.693, 8.883, -1.963], [-7.693, 2.221, -1.963], [-1.923, 5.552, -1.963], [-3.846, 8.883, -1.963], [-3.846, 2.221, -1.963], [-9.616, 5.552, -1.963], [-11.539, 8.883, -1.963], [-11.539, 2.221, -1.963], [-3.846, 6.662, -1.178], [-5.77, 9.993, -1.178], [-5.77, 3.331, -1.178], [-11.539, 6.662, -1.178], [-1.923, 9.993, -1.178], [-1.923, 3.331, -1.178], [-7.693, 6.662, -1.178], [-9.616, 9.993, -1.178], [-9.616, 3.331, -1.178], [-3.846, 6.662, 1.178], [-5.77, 9.993, 1.178], [-5.77, 3.331, 1.178], [-11.539, 6.662, 1.178], [-1.923, 9.993, 1.178], [-1.923, 3.331, 1.178], [-7.693, 6.662, 1.178], [-9.616, 9.993, 1.178], [-9.616, 3.331, 1.178], [-1.923, 7.773, 1.963], [-1.923, 1.11, 1.963], [-3.846, 4.442, 1.963], [-9.616, 7.773, 1.963], [-9.616, 1.11, 1.963], [-11.539, 4.442, 1.963], [-5.77, 7.773, 1.963], [-5.77, 1.11, 1.963], [-7.693, 4.442, 1.963], [-1.923, 7.773, 4.318], [-1.923, 1.11, 4.318], [-3.846, 4.442, 4.318], [-9.616, 7.773, 4.318], [-9.616, 1.11, 4.318], [-11.539, 4.442, 4.318], [-5.77, 7.773, 4.318], [-5.77, 1.11, 4.318], [-7.693, 4.442, 4.318], [-11.539, 8.883, 5.104], [-11.539, 2.221, 5.104], [-1.923, 5.552, 5.104], [-7.693, 8.883, 5.104], [-7.693, 2.221, 5.104], [-9.616, 5.552, 5.104], [-3.846, 8.883, 5.104], [-3.846, 2.221, 5.104], [-5.77, 5.552, 5.104], [-11.531, 2.311, 7.418], [-3.81, 2.246, 7.454], [-1.933, 5.564, 7.482], [-9.552, 5.505, 7.402], [-5.82, 5.487, 7.463], [-11.545, 8.944, 7.484], [-7.669, 2.103, 7.471], [-7.741, 8.797, 7.537], [-3.904, 8.861, 7.534], [-11.439, 6.661, 8.119], [-9.546, 3.294, 8.227], [-5.778, 3.256, 8.252], [-11.618, 0.149, 8.228], [-1.887, 3.358, 8.331], [-3.925, 0.052, 8.31], [-3.94, 6.586, 8.322], [-7.705, 6.57, 8.384], [-9.612, 9.934, 8.528], [-10.566, 6.68, 10.315], [-7.483, 9.854, 10.16], [-1.807, 7.87, 10.166], [-4.693, 9.421, 10.433], [-0.286, 0.828, 10.506], [-5.903, 2.853, 10.545], [-9.02, 3.299, 10.534], [-11.02, 4.456, 10.57], [-1.62, 3.46, 10.663], [-4.287, 6.507, 10.699], [-7.888, 6.365, 10.74], [-3.958, 4.113, 10.851], [-10.044, 9.467, 10.916], [-6.275, 7.971, 11.245], [-9.673, 1.159, 11.408], [-3.51, 1.714, 11.954], [-7.331, 4.383, 11.918], [-1.746, 0.209, 12.43], [-5.673, 0.89, 12.412], [-10.337, 7.6, 12.675], [-12.585, 6.394, 12.559], [-9.83, 5.169, 12.706], [-7.768, 2.058, 12.646], [-11.983, 3.896, 12.883], [-8.017, 8.567, 12.774], [-12.221, 9.077, 12.688], [-5.988, 6.246, 12.872], [-2.801, 4.416, 12.96], [-5.378, 3.538, 13.17], [-3.42, 6.924, 13.199], [-11.412, 1.556, 13.155], [-2.946, 9.082, 14.37], [-9.331, 7.242, 14.783], [-5.991, 1.28, 14.722], [-10.84, 3.508, 14.891], [-4.369, 5.42, 14.9], [-2.641, 2.241, 15.081], [-7.66, 4.37, 15.163], [-6.036, 8.369, 15.122], [-9.053, 0.352, 15.044], [-12.475, 6.324, 15.349], [-8.549, 9.293, 16.348], [-11.622, 1.257, 16.201], [-5.098, 3.302, 16.362], [-10.031, 5.352, 16.608], [-3.532, 7.35, 16.391], [-8.022, 6.866, 17.404], [-13.045, 8.813, 17.235], [-4.567, 0.794, 17.225], [-9.601, 2.838, 17.353], [-3.048, 4.768, 17.313], [-5.563, 5.824, 17.359], [-10.526, 7.852, 17.393], [-3.996, 9.788, 17.318], [-7.096, 1.854, 17.326], [-12.094, 3.754, 17.353], [-6.029, 8.32, 18.369], [-9.172, 0.382, 18.169], [-2.545, 2.217, 18.263], [-7.556, 4.366, 18.332], [-12.553, 6.263, 18.326]]}, "structure_relaxed_in_r2scan": {"lattice_angstrom": [[-1.923, 9.993, 0.0], [-11.539, 0.0, 0.0], [-5.97, 4.168, 34.725]], "species": ["La", "La", "La", "La", "La", "Pt", "Pt", "Pt", "Pt", "Pt", "Si", "Si", "Pt", "Pt", "Pt", "Pt", "Pt", "Si", "Pt", "Pt", "Si", "Pt", "Pt", "Si", "Pt", "Pt", "Si", "Si", "Si", "Si", "Si", "Pt", "Pt", "Pt", "Pt", "La", "Pt", "Pt", "Pt", "Pt", "Pt", "Si", "Si", "Si", "Si", "Si", "Si", "Si", "Si", "Si", "Si", "Si", "Si", "Si", "Si", "Si", "Si", "Si", "Si", "Si", "Si", "Si", "Si", "Si", "Si", "Si", "Si", "Si", "Si", "Si", "Si", "Si", "Si", "Si", "Si", "Si", "Si", "Si", "Si", "Si", "Si", "Si", "Si", "Si", "Si", "Si", "Si", "Si", "Si", "Si", "Si", "Si", "Si", "Si", "Si", "Si", "Si", "Si", "Si", "Si", "Si", "Si", "Si", "Si", "Si", "Si", "Si", "Si", "Si", "Si", "Si", "Si", "Si", "Si", "Si", "Si", "Si", "Si", "Si", "Si", "Si", "Si", "Si", "Si", "Si", "Si", "Si", "Si", "Si", "Si", "Si", "Si", "Si", "Si", "Si", "Si", "Si", "Si", "Si", "Si", "Si", "Si", "Si", "Si", "Si", "Si", "Si", "Si", "Si", "Pt", "Pt", "La", "Pt", "Pt", "Pt", "Pt", "Si", "Pt", "Pt", "Pt", "Si", "Pt", "Si", "Si", "Pt", "Si", "Si", "Si", "Si", "Pt", "Pt", "Pt", "Si", "Pt", "Pt", "Pt", "Pt", "Pt", "Si", "Pt", "Pt", "Pt", "Pt", "Pt", "Pt", "La", "La", "La", "La", "La", "Pt", "Pt", "Pt", "Pt", "Pt", "Pt", "Pt", "Pt", "Pt", "Pt", "Pt", "Pt", "Pt", "Pt", "Pt", "Pt", "Pt", "Pt", "Pt", "Pt"], "cartesian_positions_angstrom": [[-2.616, 5.463, -15.411], [-9.022, 3.142, -15.333], [-12.394, 9.152, -15.23], [-4.14, 1.378, -15.032], [-7.51, 7.206, -15.146], [-5.875, 4.242, -14.976], [-4.373, 8.2, -14.903], [-7.332, 0.05, -14.889], [-0.932, 2.144, -14.66], [-10.675, 6.091, -14.744], [-1.653, -0.007, -13.604], [-11.781, 4.146, -13.66], [-6.798, 2.165, -13.212], [-4.764, 6.209, -13.093], [-10.082, 8.044, -12.968], [-2.744, 4.16, -12.833], [-7.483, 4.948, -12.82], [-5.16, 3.825, -12.733], [-6.096, 9.166, -12.662], [-2.54, 8.114, -12.59], [-8.418, 9.819, -12.698], [-11.147, 0.753, -12.535], [-9.81, 3.216, -12.521], [-9.746, 5.666, -12.461], [-2.674, 1.53, -12.24], [-12.162, 6.031, -12.228], [-6.558, 7.024, -11.85], [-11.879, 8.802, -11.681], [-2.938, 6.066, -11.363], [-11.179, 2.395, -10.714], [-4.217, 0.656, -10.742], [-9.602, 9.392, -10.611], [-8.353, 6.398, -10.55], [-1.622, 3.52, -10.52], [-4.601, 2.989, -10.541], [-7.69, 2.478, -10.427], [-4.956, 5.863, -10.282], [-10.545, 4.74, -10.144], [-10.252, 0.407, -9.909], [-1.527, 7.543, -9.952], [-6.608, 8.441, -9.84], [-11.344, 6.536, -8.603], [-3.919, 6.647, -8.295], [-7.795, 6.743, -8.265], [-9.592, 9.96, -8.302], [-5.575, 3.391, -8.341], [-1.837, 3.343, -8.253], [-3.913, 0.084, -8.206], [-9.611, 3.578, -8.179], [-1.985, 10.003, -8.088], [-9.553, 1.237, -7.547], [-5.784, 7.824, -7.486], [-7.562, 4.525, -7.5], [-11.573, 4.531, -7.393], [-9.703, 7.787, -7.431], [-1.957, 7.748, -7.542], [-1.964, 1.157, -7.477], [-3.737, 4.475, -7.43], [-5.814, 1.192, -7.448], [-7.693, 4.442, -5.104], [-9.616, 7.773, -5.104], [-9.616, 1.11, -5.104], [-3.846, 4.442, -5.104], [-5.77, 7.773, -5.104], [-5.77, 1.11, -5.104], [-11.539, 4.442, -5.104], [-1.923, 7.773, -5.104], [-1.923, 1.11, -5.104], [-5.77, 5.552, -4.318], [-7.693, 8.883, -4.318], [-7.693, 2.221, -4.318], [-1.923, 5.552, -4.318], [-3.846, 8.883, -4.318], [-3.846, 2.221, -4.318], [-9.616, 5.552, -4.318], [-11.539, 8.883, -4.318], [-11.539, 2.221, -4.318], [-5.77, 5.552, -1.963], [-7.693, 8.883, -1.963], [-7.693, 2.221, -1.963], [-1.923, 5.552, -1.963], [-3.846, 8.883, -1.963], [-3.846, 2.221, -1.963], [-9.616, 5.552, -1.963], [-11.539, 8.883, -1.963], [-11.539, 2.221, -1.963], [-3.846, 6.662, -1.178], [-5.77, 9.993, -1.178], [-5.77, 3.331, -1.178], [-11.539, 6.662, -1.178], [-1.923, 9.993, -1.178], [-1.923, 3.331, -1.178], [-7.693, 6.662, -1.178], [-9.616, 9.993, -1.178], [-9.616, 3.331, -1.178], [-3.846, 6.662, 1.178], [-5.77, 9.993, 1.178], [-5.77, 3.331, 1.178], [-11.539, 6.662, 1.178], [-1.923, 9.993, 1.178], [-1.923, 3.331, 1.178], [-7.693, 6.662, 1.178], [-9.616, 9.993, 1.178], [-9.616, 3.331, 1.178], [-1.923, 7.773, 1.963], [-1.923, 1.11, 1.963], [-3.846, 4.442, 1.963], [-9.616, 7.773, 1.963], [-9.616, 1.11, 1.963], [-11.539, 4.442, 1.963], [-5.77, 7.773, 1.963], [-5.77, 1.11, 1.963], [-7.693, 4.442, 1.963], [-1.923, 7.773, 4.318], [-1.923, 1.11, 4.318], [-3.846, 4.442, 4.318], [-9.616, 7.773, 4.318], [-9.616, 1.11, 4.318], [-11.539, 4.442, 4.318], [-5.77, 7.773, 4.318], [-5.77, 1.11, 4.318], [-7.693, 4.442, 4.318], [-11.539, 8.883, 5.104], [-11.539, 2.221, 5.104], [-1.923, 5.552, 5.104], [-7.693, 8.883, 5.104], [-7.693, 2.221, 5.104], [-9.616, 5.552, 5.104], [-3.846, 8.883, 5.104], [-3.846, 2.221, 5.104], [-5.77, 5.552, 5.104], [-11.507, 2.323, 7.413], [-3.791, 2.216, 7.445], [-1.909, 5.548, 7.485], [-9.534, 5.482, 7.391], [-5.836, 5.48, 7.452], [-11.528, 8.928, 7.491], [-7.669, 2.092, 7.492], [-7.749, 8.801, 7.547], [-3.893, 8.864, 7.518], [-11.394, 6.641, 8.146], [-9.538, 3.296, 8.271], [-5.751, 3.246, 8.185], [-11.595, 0.163, 8.197], [-1.876, 3.339, 8.316], [-3.905, 0.036, 8.319], [-3.943, 6.57, 8.259], [-7.714, 6.572, 8.368], [-9.619, 9.92, 8.546], [-10.642, 6.754, 10.418], [-7.459, 9.88, 10.149], [-1.838, 7.892, 10.075], [-4.714, 9.412, 10.505], [-0.264, 0.796, 10.503], [-5.637, 2.753, 10.451], [-9.115, 3.389, 10.598], [-11.104, 4.535, 10.613], [-1.62, 3.389, 10.656], [-4.286, 6.5, 10.625], [-7.93, 6.246, 10.707], [-3.844, 4.155, 10.732], [-10.01, 9.54, 10.955], [-6.312, 7.87, 11.12], [-9.654, 1.221, 11.392], [-3.479, 1.654, 12.118], [-7.033, 4.277, 11.588], [-1.682, 0.134, 12.476], [-5.606, 0.67, 12.518], [-10.429, 7.704, 12.724], [-12.761, 6.537, 12.574], [-10.087, 5.302, 12.827], [-7.619, 2.048, 12.516], [-12.065, 3.952, 12.888], [-8.02, 8.341, 12.702], [-12.294, 9.182, 12.658], [-5.951, 6.232, 12.847], [-2.845, 4.468, 12.918], [-5.332, 3.513, 13.144], [-3.534, 6.968, 13.281], [-11.465, 1.65, 13.102], [-2.957, 9.108, 14.483], [-9.382, 7.296, 14.824], [-6.0, 1.376, 14.753], [-10.873, 3.524, 14.899], [-4.399, 5.391, 14.941], [-2.646, 2.3, 15.088], [-7.656, 4.398, 15.046], [-6.078, 8.371, 15.13], [-9.083, 0.431, 14.99], [-12.457, 6.328, 15.341], [-8.572, 9.349, 16.337], [-11.647, 1.285, 16.261], [-5.13, 3.334, 16.462], [-10.007, 5.35, 16.627], [-3.56, 7.325, 16.433], [-8.013, 6.909, 17.324], [-13.071, 8.805, 17.206], [-4.589, 0.807, 17.219], [-9.611, 2.838, 17.3], [-3.058, 4.795, 17.331], [-5.586, 5.838, 17.381], [-10.536, 7.858, 17.382], [-4.037, 9.785, 17.269], [-7.118, 1.878, 17.32], [-12.089, 3.789, 17.346], [-6.046, 8.332, 18.403], [-9.204, 0.381, 18.072], [-2.541, 2.251, 18.199], [-7.623, 4.392, 18.3], [-12.545, 6.286, 18.284]]}}], "notes_on_the_results": {"notes": ["at hole barriers under 0.25 eV the Fermi level is inside r²SCAN's own valence band, whose holes may hold the barrier up", "in all of its cells the two crystals have mixed, so the interface isn't abrupt: the barrier there is that of the mixed layer found, and not of the contact's own crystal and face, and the interface energy includes the heat of that reaction, as far as this thin cell and short search let it go", "the search could add or remove atoms at the chemical potentials given, as if from a reservoir, and the interface energy includes what that gained; had the two crystals been their only source, with pure elements left over, the same cells would give −0.92 J/m², or less if those elements reacted in turn"]}, "run_times": ["structure search with the learned potential PET-MAD, 7 runs (177 to 213 atoms): 694 to 1,117 s each on 16 vCPUs (AMD EPYC, Intel Xeon).", "r²SCAN relaxation in our DFT code, 4 runs (177 to 212 atoms): 206 to 446 s each on 16 vCPUs (AMD EPYC).", "r²SCAN single point in our DFT code (212 atoms): 1,896 s on 16 vCPUs (AMD EPYC).", "r²SCAN single point in our DFT code, 2 runs (177 to 210 atoms): 178 to 200 s each on 16 vCPUs (AMD EPYC, Intel Xeon).", "r²SCAN single point in our DFT code (200 atoms): 217 s on 60 vCPUs (AMD EPYC)."]}